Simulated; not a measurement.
{"formula": "NiSeO3", "space_group": "C2/m", "property": "one free layer's structure and bands, and the energy to peel it off the crystal", "method": {"name": "r²SCAN+U+rVV10 (U = 2.4 eV on Ni), with HSE06 for the gap that is marked so", "program": "dft", "known_error": "Layers with moments or a Hubbard U are all but untested against measurement, and in our tests of r²SCAN+rVV10 on others its exfoliation energies lay within the wide scatter of measurements for three crystals and 35% under the one measurement for a fourth, the gaps of 11 monolayers were on average a fifth narrower than tunnelling spectra give on a substrate (which itself narrows them), and the ionisation energies of three dichalcogenides were within 0.15 eV of the usual values on a substrate, so that with the narrow gaps their affinities came out 0.4 to 0.6 eV too large, while wide-gap BN's ionisation energy was 1.5 eV too small. Those tests were all without HSE06."}, "notes": ["The gap is called direct or indirect in the zone of the layer's magnetic cell.", "X lies along the layer's a, and Y along its b.", "The layer's gap and levels depend on the Hubbard U, and on the program: in our tests on three such layers, two programs' gaps differed by 0.03 to 0.5 eV.", "The layer's values leave out spin–orbit coupling.", "The free layer keeps the order of spins that it has within the crystal, and no other was tried.", "The shortest contact between the crystal's layers is O–O.", "The layer was relaxed with about 14 Å of vacuum between its images, keeping its symmetry, and wasn't tested for distortions or unstable vibrations. Its cell is converged to about 0.3% by its stress, with any steps made between relaxations in fixed cells.", "The space group and the ground state are the bulk crystal's, as are the sizes of the errors in the later notes, though their warnings about the method hold for the layer too.", "The remaining notes are on the crystal's structure and ground state.", "In our tests on oxides of divalent Mn or Ni, the gap in r²SCAN with a U was mostly too narrow, by up to 1.8 eV.", "r²SCAN+U+rVV10 can choose the wrong magnetic order, or give one to a crystal that really has none."], "caution": "Some of these results are doubtful; see the notes after them.", "values": {"exfoliation_energy_meV_per_Å2": 22.4, "exfoliation_energy_meV_per_atom": 51, "layer_band_gap_eV": 3.45, "layer_gap_is_direct": true, "layer_valence_top_at": "Y", "layer_conduction_bottom_at": "Y", "layer_band_gap_hse06_eV": 4.61, "layer_ionisation_energy_eV": 5.82, "layer_electron_affinity_eV": 2.37, "layer_magnetic_order": "antiferromagnetic", "layer_thickness_between_outermost_nuclei_Å": 3.89, "layer_strain_when_freed_percent": {"least": -1.6, "greatest": 0.6}, "layer_spacing_in_the_crystal_Å": 5.67, "shortest_contact_between_layers_Å": 3.2}, "structure": {"free_layer": {"layer_group_in_its_standard_setting": "c2/m11", "cell": {"a": 5.972, "b": 7.563, "gamma": 90.0}, "columns": ["element", "x", "y", "height_Å", "moment_within_its_sphere_μB"], "atoms": [["Ni", 0.25, 0.25, 0.0, -1.69], ["Ni", 0.25, 0.75, 0.0, 1.69], ["Ni", 0.75, 0.25, 0.0, -1.69], ["Ni", 0.75, 0.75, 0.0, 1.69], ["Se", 0.3826, 0.5, -1.946, 0.0], ["Se", 0.8827, 0.0, -1.946, 0.0], ["Se", 0.1174, 0.0, 1.946, 0.0], ["Se", 0.6173, 0.5, 1.946, 0.0], ["O", 0.0177, 0.1872, -1.431, -0.05], ["O", 0.0177, 0.8128, -1.431, 0.05], ["O", 0.5177, 0.3128, -1.431, -0.05], ["O", 0.5177, 0.6872, -1.431, 0.05], ["O", 0.1921, 0.5, -0.65, 0.0], ["O", 0.6921, 0.0, -0.65, 0.0], ["O", 0.3079, 0.0, 0.65, 0.0], ["O", 0.8079, 0.5, 0.65, 0.0], ["O", 0.4823, 0.3128, 1.431, -0.05], ["O", 0.4823, 0.6872, 1.431, 0.05], ["O", 0.9823, 0.1872, 1.431, -0.05], ["O", 0.9823, 0.8128, 1.431, 0.05]], "relaxed_in": "r²SCAN+U+rVV10 (U = 2.4 eV on Ni)"}, "bulk_crystal": {"cell": {"a": 6.069, "b": 7.515, "c": 5.9, "beta": 106.21}, "sites": [["Ni", "4e", 0.25, 0.25, 0], ["Se", "4i", 0.2106, 0, 0.3448], ["O", "4i", 0.3392, 0, 0.1171], ["O", "8j", 0.0517, 0.1876, 0.2489]], "relaxed_in": "r²SCAN+U+rVV10 (U = 2.4 eV on Ni)", "starting_structure": "a calculated one from the Alexandria database"}}, "ground_state": {"method": "r²SCAN+U+rVV10", "program": "dft", "energy_above_hull_meV_per_atom": 90, "magnetic_order": "antiferromagnetic"}, "notes_on_the_results": {"notes": ["Where the edges lie is less sure than the gap, since other valleys may come close.", "In HSE06, by the DFT code, at the same positions and without spin–orbit coupling, the layer's gap is 4.61 eV. The crystal's gap in HSE06 is 4.10 eV.", "The cell given is the layer's magnetic one, with 2 times the area of its chemical cell.", "The remaining notes are on the crystal's structure and ground state.", "The crystal lies 90 meV per atom above another structure of this formula, one from the Materials Project in space group Pnma."]}, "run_times": {"this_property": ["r²SCAN+U+rVV10 single point, 5 runs (20 atoms, spin-polarised): from 7 s (12 k-points, cell with vacuum) to 12 s (60 k-points) on 16 vCPUs (AMD EPYC), summing to 46 s.", "r²SCAN+U+rVV10 relaxation in a fixed cell, 4 runs (20 atoms, 12 k-points, spin-polarised, cell with vacuum, 5 steps): 11 to 13 s each on 16 vCPUs (AMD EPYC), summing to 48 s.", "r²SCAN+U+rVV10 single point with band energies, 2 runs (20 atoms, 12 k-points, spin-polarised, cell with vacuum): 23 s (bands at 37 k-points) and 36 s (bands at 58 k-points) on 16 vCPUs (AMD EPYC).", "HSE06 single point with band energies (20 atoms, 8 k-points, bands at 1 k-point, spin-polarised, cell with vacuum): 25 s on 32 vCPUs (AMD EPYC).", "HSE06 single point with band energies (20 atoms, 3×3×3 k-mesh, bands at 3 k-points, spin-polarised): 29 s on 16 vCPUs (AMD EPYC).", "Together these used 62 vCPU-minutes."]}}